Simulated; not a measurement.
{"formula": "Ce4CNCl2", "space_group": "P2/m", "property": "band gap", "method": {"name": "HSE06, without phonons or spin–orbit coupling", "program": "dft", "known_error": "In our tests HSE06 left no gap in two magnets that are measured to have one of about 1 eV or more."}, "notes": ["The calculation keeps the crystal's symmetry, so it could miss a gap that needs orbitals or charges to order, or atoms to pair.", "The remaining notes are on the crystal's structure and ground state.", "r²SCAN leaves the 4f electron of trivalent Ce at the Fermi level, which can make an insulator a metal. A partly filled 4f shell has several states in r²SCAN, and a calculation can end in one that is up to 0.1 eV per atom above the lowest.", "r²SCAN can give a metal moments that are too large, or that the real one lacks, and can choose the wrong order."], "structure": {"cell": {"a": 6.391, "b": 3.708, "c": 7.483, "beta": 106.63}, "sites": [["Ce", "2m", 0.2729, 0, 0.8114], ["Ce", "2n", 0.2345, 0.5, 0.1929], ["C", "1a", 0, 0, 0], ["N", "1e", 0.5, 0.5, 0], ["Cl", "1f", 0, 0.5, 0.5], ["Cl", "1g", 0.5, 0, 0.5]], "relaxed_in": "r²SCAN", "starting_structure": "a calculated one from the Alexandria database"}, "values": {"band_gap_eV": 0.0}, "ground_state": {"method": "r²SCAN", "program": "dft", "energy_above_hull_meV_per_atom": 0, "band_gap_eV": 0.0, "magnetic_order": "antiferromagnetic"}, "run_times": {"this_property": ["HSE06 single point with band energies (16 atoms, 48 k-points, bands at 9 k-points, spin-polarised): 93 min on 16 vCPUs (Intel Xeon).", "PBEsol+U single point, with its SCF unconverged, 2 runs (16 atoms, 8 k-points, spin-polarised): 7.2 to 7.3 min each on 4 vCPUs (Intel Xeon).", "PBEsol+U single point, 2 runs (16 atoms, 8 k-points, spin-polarised): 6.7 to 13 min each on 4 vCPUs (Intel Xeon).", "PBEsol+U search for the lowest filling of the orbitals (16 atoms, 8 k-points, spin-polarised, light settings): 8.3 min on 4 vCPUs (Intel Xeon).", "HSE06 single point with band energies, with its SCF unconverged, 2 runs (16 atoms, 48 k-points, bands at 9 k-points, spin-polarised): 4.8 to 11 min each on 32 vCPUs (Intel Xeon).", "Together these used 36 vCPU-hours."]}}